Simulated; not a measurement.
{"formula": "CaScCo4", "space_group": "F-43m", "property": "plasma frequency and Fermi velocity", "method": {"name": "r²SCAN", "program": "The DFT code and BoltzTraP2 26.3.1", "known_error": "In our tests on 28 metals, its plasma frequencies missed the measured ones by 13% in the median and were mostly too high, most of all in the magnets Fe and FeSn, at 1.7 and 2.6 times the measured."}, "notes": ["BoltzTraP2 interpolated the bands from 84 irreducible k-points. The sums over the Fermi surface are at 300 K, without spin–orbit coupling. The plasma frequency is Drude's, unscreened. All electrons are taken to have one mean free path λ, which isn't calculated. Correlations that make electrons heavier are left out.", "These are the figures of the magnetic order that is given, and can change much with that order.", "The remaining notes are on the crystal's structure and ground state.", "r²SCAN puts the magnetic metals Cr, Fe and Co too low in energy beside many of their compounds, so one that has been made can seem unstable, most of all where that element is among its competing phases.", "r²SCAN can give a metal moments that are too large, or that the real one lacks, and can choose the wrong order."], "values": {"plasma_frequency_eV": 3.87, "rms_fermi_velocity_1e5_m_per_s": 2.59, "resistivity_times_mean_free_path_1e-16_ohm_m2": 10.8, "spin_polarisation_of_current_percent": 27}, "structure": {"cell": {"a": 7.045}, "sites": [["Ca", "4a", 0, 0, 0], ["Sc", "4c", 0.25, 0.25, 0.25], ["Co", "16e", 0.6241, 0.6241, 0.6241]], "relaxed_in": "r²SCAN", "starting_structure": "a calculated one from the Alexandria database"}, "ground_state": {"method": "r²SCAN", "program": "dft", "energy_above_hull_meV_per_atom": 127, "magnetic_order": "ferrimagnetic"}, "notes_on_the_results": {"notes": ["The mean plasma frequency is 3.09 eV for the majority spin and 2.33 eV for the minority spin, which add in squares. In these sums the two spins have 0.12 and 1.12 states per eV and atom, with root-mean-square velocities of 6.60 and 1.64 × 10⁵ m/s. With one relaxation time, the current's spin polarisation is 27%, in favour of the majority spin."]}, "run_times": {"this_property": ["r²SCAN single point with band energies, 2 runs (6 atoms, 1,024 k-points, spin-polarised): 19 s (bands at 45 k-points) and 25 s (bands at 84 k-points) on 4 vCPUs (AMD EPYC).", "r²SCAN single point with band energies (6 atoms, 1,024 k-points, bands at 320 k-points, spin-polarised): 28 s on 16 vCPUs (Intel Xeon).", "BoltzTraP2, band interpolation and Boltzmann transport, 2 runs (6 atoms, 15 bands): 10 s (45 irreducible k-points) and 11 s (84 irreducible k-points) on 4 vCPUs (AMD EPYC).", "Together these used 12 vCPU-minutes."]}}